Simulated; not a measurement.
{"formula": "Ca2Cu3Si", "space_group": "R-3m", "property": "optical response and colour of a metal", "method": {"name": "r²SCAN", "program": "dft", "known_error": "In our tests on 21 metals, its reflectance near 633 nm missed the measured one by 4 percentage points in the median, but by 19 to 28 in copper, TiN and AuAl₂, and in an earlier test by 38 in VN."}, "notes": ["The spectrum is that of independent particles, without local fields or spin–orbit coupling. The free electrons' damping isn't calculated, but taken as 0.1 eV. The transitions between bands are smeared by 0.1 eV, and their lifetimes, which would smooth peaks and dips, are left out.", "A reflectance is a flat surface's at normal incidence, and the colour is that of its mirror reflection in daylight. They and ε are means over polarisations. The film is free-standing and has that mean ε, and the sunlight is AM1.5G. The sphere is far smaller than the wavelength, and a value for a range is a mean over photon energy.", "r²SCAN puts the filled d bands of Cu too high, so any transitions from them begin too low, in a true metal by some tenths of an eV.", "The lowest plasmon is taken as the first energy at which ε₁ rises through zero with an ε₂ under 2, or under 5 if that zero is sharp. The strongest peak of energy loss can lie far higher. Over 8 eV ε₁ often grazes zero, so the plasmon can be many eV wide, and another zero could have counted. Its energy hasn't been tested against measurement."], "caution": "The crystal's structure or ground state is in some doubt; see the notes after the results.", "structure": {"cell": {"a": 5.307, "c": 12.523}, "sites": [["Ca", "6c", 0, 0, 0.3742], ["Cu", "9d", 0.5, 0, 0.5], ["Si", "3a", 0, 0, 0]], "relaxed_in": "r²SCAN", "starting_structure": "a calculated one from the Alexandria database"}, "values": {"unscreened_plasma_energy_of_free_electrons_eV": 4.96, "least_unscreened_plasma_energy_over_polarisations_eV": 4.4, "polarisation_of_plasmon_and_onset": "along c", "lowest_plasmon_eV": 13.41, "interband_onset_eV": null, "reflectance_percent": {"450 nm": 53, "550 nm": 71, "633 nm": 74, "650 nm": 73}, "permittivity_at_633_nm": {"ε1": -14, "ε2": 12}, "interband_ε2": {"0.5 eV": 100, "0.75 eV": 52, "1 eV": 41, "1.25 eV": 24, "1.5 eV": 16, "2 eV": 11, "3 eV": 5.4, "5 eV": 5.9}, "plasmonic_quality_−ε1/ε2_at_633_nm": 1.2, "colour_CIELAB": {"L*": 87, "a*": -2, "b*": 13, "C*": 13}, "sunlight_absorbed_by_an_opaque_piece_percent": 29, "daylight_through_a_10_nm_film_percent": 40, "width_of_hyperbolic_range_eV": 0.0, "absorption_of_a_small_sphere_in_water_um2_per_um3": {"400 to 700 nm": 30, "700 to 1350 nm": 4.3}, "mean_interband_ε2_from_800_to_2500_nm": 42}, "ground_state": {"method": "r²SCAN", "program": "dft", "energy_above_hull_meV_per_atom": 94, "magnetic_order": "none"}, "notes_on_the_results": {"notes": ["The free electrons' plasma energy is 4.96 eV (4.4 across c and 5.9 along c). The plasmon is given for light polarised along c, where the crystal conducts best. That polarisation's ε₁ first rises through zero at 4.77 eV, but with an ε₂ of 4.8 that is too damped to count as a plasmon. With such a loss a zero counts only if its width is under a fifth of its energy, and this one's width is more than that energy. The lowest zero that is sharp, or has little loss, is the plasmon at 13.41 eV.", "Up to 8 eV, the mean ε₂ of the transitions between bands has a local peak of 6.3 at 5.3 eV. For light polarised along c, the ε₂ of the transitions between bands is already over 1 at 0.3 eV, the lowest energy that is looked at, so no onset is given. A clear window, in which it stays under 1 just above the plasmon, is looked for only where the plasmon lies under 5 eV.", "At 633 nm, by axis, ε is −11 + 14i across c and −21 + 8.4i along c. Depending on the polarisation, it reflects 68% across c and 85% along c, a contrast of 18 points by the unrounded values.", "Between 0.5 and 5 eV, a small sphere of it in water absorbs with its most prominent peak at 3.24 eV, where its cross-section for each volume is 71 μm² per μm³ and ε is −3.8 + 3.9i for the polarisation that absorbs most. The sphere's plasmon needs ε₁ near −3.5 and a small ε₂.", "From 3.54 eV to 4.76 eV, ε₁ is negative for one polarisation and positive for another, and that is the widest of several such stretches. But to count as hyperbolic it has to be larger in size than ε₂ in both, and no such range is 0.05 eV wide. Within that stretch it comes nearest at 3.89 eV, where ε is 1.5 + 5.5i across c and −1.1 + 4.2i along c.", "The remaining notes are on the crystal's structure and ground state.", "Another structure of this formula, one built by analogy with a form of Mg₂Cu₃Si, in space group P6_3/mmc, lies 54 meV per atom below the crystal."]}, "run_times": {"this_property": ["r²SCAN single point with independent-particle optics (6 atoms, 676 k-points, 338-point k-mesh for the optics, 84 bands, k·p interpolation between the k-points): 59 s on 4 vCPUs (Intel Xeon)."]}}